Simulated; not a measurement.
{"formula": "Ba2Ag3GaAl4", "space_group": "P-4m2", "property": "electric field gradients and quadrupole couplings", "method": {"name": "r²SCAN", "program": "dft", "known_error": "In our tests on 74 crystals, 83 quadrupole couplings of various elements lay typically 10% from the measured ones, and within 25% four times in five, though small ones can be far off."}, "notes": ["The gradients are for atoms at rest. Vzz is the tensor's principal value of largest size. A coupling is the size of eQVzz/h, for the isotope's tabulated quadrupole moment Q (Stone, IAEA, INDC(NDS)-0833, 2021). A site's number counts its element's sites in the structure's order."], "caution": "Some of these results are doubtful; see the notes after them.", "structure": {"cell": {"a": 4.569, "c": 11.243}, "sites": [["Ba", "2g", 0, 0.5, 0.2477], ["Ag", "1a", 0, 0, 0], ["Ag", "2g", 0, 0.5, 0.6267], ["Ga", "1b", 0.5, 0.5, 0], ["Al", "1c", 0.5, 0.5, 0.5], ["Al", "1d", 0, 0, 0.5], ["Al", "2g", 0, 0.5, 0.8744]], "relaxed_in": "r²SCAN", "starting_structure": "a calculated one from the Alexandria database"}, "values": {"sites": {"Ba": {"Vzz_1e21_V_per_m2": 3.11, "asymmetry": 0.65, "isotope": "137Ba", "quadrupole_coupling_size_MHz": 17.7, "highest_NQR_line_MHz": 9.47}, "Ag1": {"Vzz_1e21_V_per_m2": -1.63, "asymmetry": 0.0}, "Ag2": {"Vzz_1e21_V_per_m2": -1.54, "asymmetry": 0.42}, "Ga": {"Vzz_1e21_V_per_m2": -4.63, "asymmetry": 0.0, "isotope": "69Ga", "quadrupole_coupling_size_MHz": 19.1, "highest_NQR_line_MHz": 9.57}, "Al1": {"Vzz_1e21_V_per_m2": -0.84, "asymmetry": 0.0, "Vzz_axis": "along c", "isotope": "27Al", "quadrupole_coupling_size_MHz": 2.99, "highest_NQR_line_MHz": 0.898}, "Al2": {"Vzz_1e21_V_per_m2": -0.61, "asymmetry": 0.0, "Vzz_axis": "along c", "isotope": "27Al", "quadrupole_coupling_size_MHz": 2.17, "highest_NQR_line_MHz": 0.65}, "Al3": {"Vzz_1e21_V_per_m2": -0.36, "asymmetry": 0.1, "Vzz_axis": "at right angles to c", "isotope": "27Al", "quadrupole_coupling_size_MHz": 1.29, "highest_NQR_line_MHz": 0.385}}}, "ground_state": {"method": "r²SCAN", "program": "dft", "energy_above_hull_meV_per_atom": 86, "magnetic_order": "none"}, "notes_on_the_results": {"notes": ["By Löwdin's projections, Al1's p orbital along the axis of Vzz holds 0.81 electrons, and the two across it 0.73 each on average; Al2's p orbital along the axis of Vzz holds 0.79 electrons, and the two across it 0.74 each on average; Al3's p orbital along the axis of Vzz holds 0.69 electrons, and the two across it 0.76 each on average. These counts move charge from anions to cations, so they compare only between sites with like neighbours, and to about 0.03 electron. In our tests an imbalance of under 0.2 electron followed the gradient poorly.", "At Ba, Ag1, Ag2 and Ga, a coarser mesh of k-points may change the gradient by up to a quarter, or by 0.04 × 10²¹ V/m² where it is small."]}, "run_times": {"this_property": ["r²SCAN single point with electric field gradients (10 atoms, 1,620 k-points): 26 s on 16 vCPUs (AMD EPYC).", "r²SCAN single point with electric field gradients (10 atoms, 784 k-points): 63 s on 4 vCPUs (AMD EPYC).", "r²SCAN single point (10 atoms, 384 k-points): 43 s on 4 vCPUs (AMD EPYC).", "Together these used 14 vCPU-minutes."]}}